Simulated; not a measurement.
{"formula": "LiCr3O8", "space_group": "C2/m", "property": "magnetocrystalline anisotropy and orbital moments", "method": {"name": "r²SCAN with spin–orbit coupling, in the projected form, by second variation", "program": "dft", "known_error": "On insulators with first-row d³ or high-spin d⁵ ions in our tests, it missed the measured anisotropy by up to 0.35 meV per magnetic atom. On eight of those in the DFT code, second variation missed by up to 0.13 meV, which was half of that crystal's measured value, and gave the wrong sign for one with a tiny anisotropy. r²SCAN has no unique form for spins that can tilt. On 60 random magnets with small cells, in the DFT code but with older PAW data and coarser k-meshes, the spin–orbit part in its multicollinear form, which we trust less, differed from the projected form's by a median of 21%, and had the other sign for 6. In the projected form, second variation came within 10% of self-consistent runs for 56 of the 58 of those that had both."}, "notes": ["These values belong to the calculated collinear order, which may well not be the real one, and another order would have others.", "In the calculated order, spins are opposed in half of the Cr1–Cr1 pairs at 4.96 Å and in all at 5.45 Å. An element's sites are numbered as they come in the structure. The real crystal's pattern can be another.", "The anisotropy is for 0 K, and includes the dipolar energy. We haven't tested the orbital moments against measurements.", "The remaining notes are on the crystal's structure and ground state.", "In our tests on oxides, the gap in r²SCAN with a U missed measured ones by 0.5 eV on average, and was about as often too wide as too narrow.", "r²SCAN+U can choose the wrong magnetic order, or give one to a crystal that really has none."], "caution": "Some of these results are doubtful; see the notes after them.", "structure": {"cell": {"a": 8.289, "b": 5.452, "c": 6.216, "beta": 91.16}, "sites": [["Li", "2a", 0, 0, 0], ["Cr", "2c", 0, 0, 0.5], ["Cr", "4i", 0.3567, 0, 0.2573], ["O", "4i", 0.2319, 0, 0.4574], ["O", "4i", 0.2575, 0, 0.0375], ["O", "8j", 0.0274, 0.2461, 0.7302]], "relaxed_in": "r²SCAN+U (U = 1 eV on Cr)", "starting_structure": "a calculated one from the Alexandria database"}, "values": {"anisotropy_constant_MJ_per_m3": 0.042, "anisotropy_energy_meV_per_magnetic_atom": 0.037, "easy_axis": "[0.47 −0.15 1]", "hard_axis": "[0.15 1 −0.01]", "direction_is_clear_of_the_known_error": false, "orbital_moments_μB": {"spins along [0.47 −0.15 1]": {"Cr1": -0.029}, "spins along [1 −0.36 −0.87]": {"Cr1": -0.026}}}, "ground_state": {"method": "r²SCAN+U", "program": "dft", "energy_above_hull_meV_per_atom": 0, "magnetic_order": "antiferromagnetic"}, "notes_on_the_results": {"notes": ["Spin–orbit coupling is added to the collinear state by second variation. In r²SCAN the spin moments within atomic spheres are Cr1 ±2.28, Cr2 ±0.05, O1 ±0.03 μB. This calculation leaves out the U, so its moments and gap differ from the ground state's. Without spin–orbit coupling, and on a rough k-mesh, the gap is about 1.6 eV.", "The easiest direction comes out as [0.47 −0.15 1]. Spins along [1 −0.36 −0.87] cost 0.0370 meV per magnetic atom more, and along [0.15 1 −0.01], the hardest, 0.0740. The barrier between the first two is K = 0.042 MJ/m³. K is less than semilocal functionals usually miss by in an insulator, so which direction is easier isn't settled. The order has less symmetry than the crystal, and this is for the domain whose spins are reversed by the shortest step along [110] and kept by that along [1 −1 0].", "In meV per magnetic atom, the energy along [1 −0.36 −0.87] less that along [0.47 −0.15 1] is made of +0.0397 from spin–orbit coupling in second variation and −0.0027 from the dipolar fields between the atoms (without a sample's shape). Half the change in each element's spin–orbit energy is Li +0.0000, Cr +0.0413, O −0.0012. That splits what two elements cause together equally between them, and would add up to the first part if second order were exact.", "Orbital moments are means over a site's atoms, projected on orthogonalised (Löwdin) atomic orbitals, in second variation, and positive where parallel to the atom's spin.", "The dipolar part is summed over the spin density of the run without spin–orbit coupling. It leaves out each atom's field on itself, taking an atom to be all the points that lie nearest to it. With touching spheres as the atoms, it would be −0.0032 meV per magnetic atom, in place of −0.0027.", "In its projected form, r²SCAN sees the spin density only along the direction that is being tested, so a tilt of the spins away from that direction has no exchange field.", "The finest k-mesh has 360 points, with a smearing of 0.05 eV. The directions are compared by their free energies at that smearing. The PAW data and the cutoff, of 594 eV, are the defaults of the DFT code."]}, "run_times": {"this_property": ["r²SCAN single point (24 atoms, 45 k-points, spin-polarised): 29 s on 4 vCPUs (Intel Xeon).", "NumPy and SciPy, dipolar sum over the spin density: 14 s on 4 vCPUs (Intel Xeon).", "r²SCAN single point with force-theorem magnetic anisotropy, continued from the converged state (24 atoms, 45 k-points, 360-point k-mesh for the non-self-consistent bands, spin-polarised): 6.9 min on 4 vCPUs (Intel Xeon).", "Together these used 31 vCPU-minutes."]}}